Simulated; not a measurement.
{"formula": "TlInSe2", "space_group": "I4/mcm", "property": "Seebeck coefficient against doping and temperature", "of": {"carriers": "electrons"}, "method": {"name": "Boltzmann equation at a constant relaxation time, on HSE06's bands with spin–orbit coupling, as our own script fitted them to its levels and r²SCAN's", "program": "The DFT code and BoltzTraP2 26.3.1", "known_error": "In our tests on 16 doped crystals with gaps under 1 eV in r²SCAN, it missed 66 measured coefficients by 20 μV/K in the median, and nine in ten by under 70."}, "notes": ["BoltzTraP2 interpolated the bands from 82 k-points that symmetry leaves distinct, and misses further points near the edges by about 1 meV.", "Each mass is that of one parabolic band with as many electrons and the same conductivity or Seebeck coefficient. Those are of the electrons alone, and count the undoped crystal's own among them.", "The values without an axis are for grains of all orientations side by side.", "While one sign of carrier conducts, the coefficient depends on how the relaxation time changes with energy, and not on its length. The second set of values has scattering in proportion to the density of states, which in doped crystals missed measurements by more, nearly always falling short, and sometimes had the wrong sign.", "Doping only moves the Fermi level in the static crystal's bands, which is crude at 10²¹ per cm³. Phonon drag and polarons are left out, and whether the crystal can be so doped or so heated isn't calculated.", "The remaining notes are on the crystal's structure and ground state.", "Without spin–orbit coupling, a narrow gap in r²SCAN+rVV10 of a compound of Sb, Te, Hg or Tl can be too wide as well as too narrow.", "With spin–orbit coupling a gap in r²SCAN+rVV10 is usually too narrow, so it needn't be nearer the real one than the gap without."], "caution": "Some of these results are doubtful; see the notes after them.", "structure": {"cell": {"a": 8.06, "c": 6.858}, "sites": [["Tl", "4a", 0, 0, 0.25], ["In", "4b", 0, 0.5, 0.25], ["Se", "8h", 0.1736, 0.6736, 0]], "relaxed_in": "r²SCAN+rVV10", "starting_structure": "a measured one from the Crystallography Open Database"}, "values": {"net_doping_per_cm3": [1e+18, 1e+19, 1e+20, 1e+21], "seebeck_coefficient_microvolt_per_K": {"300 K": [-383, -196, -68, null], "600 K": [-484, -290, -128, null], "900 K": [-516, -351, -174, null]}, "seebeck_coefficient_with_scattering_by_density_of_states_microvolt_per_K": {"300 K": [-330, -149, -35, null], "600 K": [-423, -230, -80, null], "900 K": [-458, -286, -119, null]}, "seebeck_coefficient_by_axis_microvolt_per_K": {"a": {"300 K": [-377, -189, -61, null], "600 K": [-472, -278, -118, null], "900 K": [-487, -338, -164, null]}, "c": {"300 K": [-393, -206, -77, null], "600 K": [-499, -305, -140, null], "900 K": [-552, -366, -183, null]}}, "conductivity_over_relaxation_time_1e18_per_ohm_m_s": {"300 K": [0.066, 0.65, 6.2, null], "600 K": [0.064, 0.64, 6.2, null], "900 K": [0.066, 0.63, 6.2, null]}, "conductivity_over_relaxation_time_by_axis_1e18_per_ohm_m_s": {"a": {"300 K": [0.061, 0.59, 5.0, null], "600 K": [0.055, 0.54, 4.9, null], "900 K": [0.054, 0.51, 4.8, null]}, "c": {"300 K": [0.076, 0.78, 8.6, null], "600 K": [0.082, 0.83, 9.0, null], "900 K": [0.089, 0.88, 9.2, null]}}, "undoped_seebeck_coefficient_microvolt_per_K": {"600 K": -21, "900 K": -39}, "undoped_seebeck_coefficient_with_scattering_by_density_of_states_microvolt_per_K": {"600 K": -149, "900 K": -105}, "undoped_seebeck_coefficient_by_axis_microvolt_per_K": {"a": {"600 K": 192, "900 K": 135}, "c": {"600 K": -598, "900 K": -452}}, "undoped_conductivity_over_relaxation_time_1e18_per_ohm_m_s": {"600 K": 0.00058, "900 K": 0.019}, "undoped_conductivity_over_relaxation_time_by_axis_1e18_per_ohm_m_s": {"a": {"600 K": 0.00064, "900 K": 0.02}, "c": {"600 K": 0.00047, "900 K": 0.017}}, "undoped_carriers_of_each_sign_per_cm3": {"600 K": 4700000000000000.0, "900 K": 1.6e+17}, "fermi_level_above_the_conduction_band_bottom_eV": {"300 K": [-0.05, 0.02, 0.17, null], "600 K": [-0.16, -0.03, 0.15, null], "900 K": [-0.28, -0.1, 0.13, null]}, "conductivity_mass_in_electron_masses": {"300 K": [0.43, 0.43, 0.45, null], "600 K": [0.44, 0.44, 0.45, null], "900 K": [0.45, 0.45, 0.45, null]}, "seebeck_mass_in_electron_masses": {"300 K": [0.42, 0.43, 0.5, null], "600 K": [0.46, 0.47, 0.53, null], "900 K": [0.51, 0.51, 0.55, null]}, "highest_power_factor_over_relaxation_time_1e10_W_per_m_K2_s": {"300 K": 3.3, "600 K": 11, "900 K": 21}, "doping_at_that_power_factor_per_cm3": {"300 K": 2e+20, "600 K": 2e+20, "900 K": 2e+20}, "seebeck_coefficient_at_that_power_factor_microvolt_per_K": {"300 K": -47, "600 K": -91, "900 K": -118}, "with_a_coefficient_of_at_least_100_microvolt_per_K": {"highest_power_factor_over_relaxation_time_1e10_W_per_m_K2_s": {"300 K": 2.8, "600 K": 11}, "doping_at_that_power_factor_per_cm3": {"300 K": 3e+19, "600 K": 2e+20}, "seebeck_coefficient_at_that_power_factor_microvolt_per_K": {"300 K": -116, "600 K": -102}}, "gap_of_these_bands_eV": 0.89}, "ground_state": {"method": "r²SCAN+rVV10", "program": "dft", "energy_above_hull_meV_per_atom": 0, "magnetic_order": "none"}, "notes_on_the_results": {"notes": ["The bands are r²SCAN's, corrected by a fit to HSE06's own levels at 36 k-points. Near the edges the fit misses a point that is left out of it by about 1 meV, on average.", "The bands have a gap of 0.89 eV, against a gap of 0.73 eV in r²SCAN with spin–orbit coupling.", "Within 0.3 eV of their bottom, the conduction bands have minima at the zone-boundary point k = (1, 0, 0) (one valley). Here k is in the reciprocal axes of the conventional cell. Valleys with a barrier of under 15 meV between them count as one.", "The undoped crystal's own electrons and holes change the coefficient by 10 μV/K or more up to 10¹⁸ per cm³ at 900 K, and the second set's often at heavier doping and lower temperature too. Those values hang on the gap, and on giving electrons and holes the same relaxation time.", "The undoped values hang on the gap, and the coefficient above all on the assumption that electrons and holes have the same relaxation time. At 600 K they hold only for a perfect crystal, since a real one's defects can outnumber so few carriers. At 300 K the gap is too wide for the sums to give them.", "A null Seebeck coefficient at one doping is where the Fermi level would lie over 0.5 eV beyond the gap, which wasn't calculated.", "The highest power factor is sought among the dopings of 10¹⁷ to 10²¹ per cm³ that give the coefficient the carriers' own sign, and leave the Fermi level within 0.5 eV of the gap. At 300 and 600 K its coefficient is under 100 μV/K in size, so the carriers' own conduction of heat would leave a poor thermoelectric."]}, "run_times": {"this_property": ["r²SCAN single point, 2 runs (8 atoms): 4 s (45 k-points) and 6 s (192 k-points) on 4 vCPUs (AMD EPYC).", "r²SCAN single point with band energies, 2 runs (8 atoms, 5×5×5 k-mesh): 4 s (bands at 3 k-points) and 15 s (bands at 59 k-points) on 4 vCPUs (AMD EPYC).", "r²SCAN+SOC single point with band energies, 4 runs (8 atoms, 5×5×5 k-mesh): from 6 s (bands at 6 k-points) to 11 s (bands at 48 k-points) on 16 vCPUs (AMD EPYC), summing to 38 s.", "Gaussian-process model of a hybrid's correction to the bands, 3 runs: 1 s each on 4 vCPUs (AMD EPYC), summing to 3 s.", "HSE06+SOC single point with band energies, 2 runs (8 atoms, 3×3×3 k-mesh, light settings): 2.3 min (bands at 12 k-points) and 2.5 min (bands at 18 k-points) on 16 vCPUs (AMD EPYC).", "BoltzTraP2, band interpolation and Boltzmann transport (8 atoms, 3 bands, 82 irreducible k-points): 3 s on 4 vCPUs (AMD EPYC).", "BoltzTraP2, band interpolation and search for valleys (8 atoms, 3 bands, 82 irreducible k-points): 2 s on 4 vCPUs (AMD EPYC).", "Together these used 90 vCPU-minutes."]}}